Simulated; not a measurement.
{"formula": "K5Y2Si4O13F", "space_group": "P2_1/m", "property": "point defect", "of": {"defect": "interstitial H"}, "method": {"name": "r²SCAN supercell at one k-point, searched from several starting structures in PBEsol, relaxed in VASP, given its energies by single points in our DFT code, corrected for its size, and set against HSE06's band edges", "program": "VASP 6.6.1 for the supercells' structures, with our DFT code for their energies, our DFT code for the band edges and the permittivity, and pydefect 0.10.1 for the correction", "known_error": "Hydrogen's levels were 0.07 eV from measured ones on average in eight semiconductors, though in wide gaps it came out deep where a shallow state is also seen; formation energies were 0.5 eV off for Schottky and Frenkel pairs, nearly all in halides, and a like calculation of neutral oxygen vacancies was 0.8 eV off. All those tests but the oxygen vacancies' had VASP's energies for the supercells, and not our DFT code's. The cells weren't relaxed again in our DFT code, which would usually change the energies only slightly."}, "notes": ["Charges from +1 to −1 were calculated, in a supercell of 100 atoms whose images lie 9.2 Å apart. There, at one mean-value k-point, away from Γ, VASP relaxed eleven defect structures with PBEsol, and then, with r²SCAN, the best at each charge that the defect held. A relaxation stops, often at its first step in the second functional, once it is predicted to gain under 4 meV more in the first or 8 meV in the second, and that gain is counted. One that runs out of steps may have up to 50 meV left. The size correction (after Kumagai and Oba) uses a static permittivity of 8.1 to 11.4 by axis.", "Only its likeliest places were calculated, so a lower one may have been missed. Only the nearest neighbours are listed, so longer bonds may be left out. HSE06 often makes so wide a gap too narrow, by a few tenths of an eV or, in the widest, by over 2 eV, so levels may lie further from one edge or both than is given, and one just inside the true gap may be missed. The edges' error also passes into the formation energies of charged states, and of those with a shallow or localised carrier.", "The remaining notes are on the crystal's structure and ground state.", "The gap in r²SCAN is typically 20 to 30% too narrow, by our tests."], "values": {"host_band_gap_eV": 6.17, "stable_charges": [1, -1], "transition_levels": [{"charges": "+1/-1", "above_valence_band_eV": 4.09, "below_conduction_band_eV": 2.08}], "formation_energy_with_fermi_level_at_valence_band_top_eV": {"+1": -2.19, "-1": 5.99}, "formation_energy_with_fermi_level_in_mid_gap_eV": 0.9, "growth_for_these_energies": {"favours_the_defect": "most", "chemical_potentials_from_elements_at_0_K_eV": {"H": -0.71}, "in_equilibrium_with": ["H₂ gas at 1000 K and 1 bar"]}}, "structure": {"cell": {"a": 7.145, "b": 5.779, "c": 17.972, "beta": 92.45}, "sites": [["K", "2e", 0.0246, 0.25, 0.2502], ["K", "2e", 0.2932, 0.25, 0.6838], ["K", "2e", 0.2984, 0.25, 0.4949], ["K", "2e", 0.6284, 0.25, 0.8049], ["K", "2e", 0.7687, 0.25, 0.0107], ["Y", "2e", 0.0944, 0.25, 0.8691], ["Y", "2e", 0.8303, 0.25, 0.6099], ["Si", "2e", 0.2129, 0.25, 0.0766], ["Si", "2e", 0.4615, 0.25, 0.3261], ["Si", "2e", 0.5836, 0.25, 0.168], ["Si", "2e", 0.8362, 0.25, 0.4166], ["O", "2e", 0.1806, 0.25, 0.9865], ["O", "2e", 0.431, 0.25, 0.2343], ["O", "2e", 0.446, 0.25, 0.0917], ["O", "2e", 0.6891, 0.25, 0.3413], ["O", "2e", 0.7195, 0.25, 0.4921], ["O", "4f", 0.0441, 0.5161, 0.5929], ["O", "4f", 0.1268, 0.0179, 0.1126], ["O", "4f", 0.2931, 0.5173, 0.8283], ["O", "4f", 0.3739, 0.0146, 0.3558], ["F", "2e", 0.9592, 0.25, 0.742]], "relaxed_in": "r²SCAN", "starting_structure": "a calculated one from the Materials Project"}, "ground_state": {"method": "r²SCAN", "program": "our DFT code", "energy_above_hull_meV_per_atom": 0, "magnetic_order": "none"}, "notes_on_the_results": {"notes": ["Aligned by the mean electrostatic potential, HSE06's valence-band top lies 0.78 eV below r²SCAN's, and its conduction-band bottom 0.21 eV above r²SCAN's, whose gap is 5.18 eV with the supercell's settings. Unless it is said below, a deep level stays put while those edges move, so its depth changes by that edge's shift.", "The formation energies and levels are from single points in our DFT code with r²SCAN, at the same k-point, on the structures that VASP relaxed: the perfect cell's and the defect's at charges of +1, 0 and −1. The elements' energies are our DFT code's too, as the chemical potentials are. The structures, the spins and the orbitals that decide which states count are VASP's. So are r²SCAN's own gap and band edges above.", "The level (+1/−1) takes more than one electron at once (negative U), and there the charge 0 lies 1.04 eV higher.", "At a charge of +1, it has 2 O at 1.21 to 1.25 Å. At a charge of −1, it has 1 Y at 2.17 Å, 2 K at 2.55 to 2.62 Å and 1 O at 2.55 Å.", "With the Fermi level at the valence-band top, the formation energy is 2.95 eV at a charge of 0. By these runs that charge is never stable.", "H₂ is taken as no richer than at 1000 K and 1 bar, and all else is at 0 K. Steam and hydrogen's other gaseous compounds are counted only as solids at 0 K, so in a crystal that hydrogen reduces easily the true formation energy is higher. With the Fermi level less than 2.19 eV above the valence-band top, or less than 0.18 eV below the conduction-band bottom, its energy is below zero, so it would form until it had pushed the Fermi level back."]}, "run_times": {"this_property": ["Our DFT code, r²SCAN single point (50 atoms, 12 k-points): 25 s on 4 vCPUs (AMD EPYC).", "Our DFT code, HSE06 single point (50 atoms, 8 k-points): 61 s on 32 vCPUs (AMD EPYC).", "Our DFT code, r²SCAN single point with band energies (50 atoms, 24 k-points, bands at 4 k-points): 12 s on 16 vCPUs (AMD EPYC).", "Our DFT code, r²SCAN DFPT Γ-point phonons, permittivity and Born charges with their ground state (50 atoms, 12 k-points, further k-points of its own for the field's response): 2.6 min on 16 vCPUs (AMD EPYC).", "pydefect, finite-size charge corrections, 11 runs: 2 to 3 s each on 4 vCPUs, summing to 23 s.", "Our DFT code, r²SCAN single point, 4 runs (1 k-point): from 43 s (101 atoms, charged cell) to 3.0 min (101 atoms, spin-polarised) on 4 vCPUs (Intel Xeon), summing to 6.7 min.", "Its runs, timed or not, include those on the perfect crystal, and any on an element, but not those behind its hull of competing phases."]}}